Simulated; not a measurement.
{"material": "amorphous SiO₂/largely crystalline HfO₂ with an oxide layer of In, at 10.9×10¹⁴ cations/cm²", "family": "thinner and thicker dipole layers between amorphous silica and largely crystalline hafnia", "design": {"dopant": "In", "codopant": null, "share": 50, "cations": 12}, "added_cations_1e14_per_cm2": {"In": 10.88}, "method": "Learned potentials made this structure. NEP89 quenched the two films, and PET-MAD relaxed them, and then, with every mass set to 25 u, melted the middle of the stack at 5000 K, held it at 3200 K for 4.5 ps, cooled it to 1400 K in 9 ps and then to 100 K, and relaxed it. r²SCAN at 500 eV (PAW, Γ point, dipole correction) then relaxed it for up to 12 steps, towards 0.12 eV/Å. Atoms tagged 0 stayed where the potentials put them, and those tagged 2 moved as one body. The undoped stacks' and crystalline oxides' values were calculated beforehand in the DFT code, with the same PAW files. A threshold shift is the vacuum step of a blank, which is the same stack with a layer of HfO₂, less this stack's. The blank's layer has as many cations as this one. What HSE06 adds to the blank is taken from a blank with eight. No cell was tested for whether bonds still join the silica to the hafnia.", "check_against_measurements": "At this dose the method failed its check. With La, Al and Y, mean shifts from the blank were 0.37 V off, where predicting no shift gives 0.29, though the three came out in the measured order. From the stack with no layer, which wasn't the check's zero, they were 0.20 V off. The measured values were interpolated or scaled from other doses, and the other elements and quantities are unchecked at this one. No measured shift was compared for In.", "limits": "There is no silicon channel, gate metal or fixed charge, and the layer was put at the interface by hand. The potentials have no explicit long-range electrostatics. PET-MAD's energies favour large dipoles more than r²SCAN's do, so it probably exaggerates differences between layers. The slab's free faces can set its gap. The melt's height is fixed by an assumed volume for each oxide, which the added thickness mostly repeats.", "note": "This is one small glass. Its step scatters from glass to glass by 0.6 to 1.2 V, depending on the layer, so only the mean of many is a prediction. A state's shares are as the DFT code divides it among the atoms, and another division would give other shares.", "zero_of_the_shifts": "The blank only adds HfO₂ to HfO₂, which should shift nothing, yet its vacuum step lies 0.41 ± 0.05 V from that of the stack with no layer, for an unknown cause. So the zero of these shifts is unsure by about that much, and those from the blank were mostly more negative than the measured ones. This layer's mean shift is negative from the blank and positive from the stack with no layer, so the calculation doesn't show which way it moves a threshold.", "threshold_shift_of_all_cells_V": {"mean": -0.212, "standard_error": 0.07, "cells": 126, "mean_from_the_stack_with_no_layer": 0.197}, "r2SCAN": {"vacuum_step_hafnia_less_silica_eV": -0.463, "slab_gap_eV": 2.93, "highest_filled_state_shares": {"O": 0.95, "Si": 0.0, "Hf": 0.05, "In": 0.0}, "lowest_empty_state_shares": {"O": 0.58, "Si": 0.02, "Hf": 0.08, "In": 0.33}, "threshold_shift_V": -1.366, "largest_force_left_eV_per_angstrom": 0.057, "dopants": {"In": {"effective_coordination_number": 4.89, "oxygen_bond_angstrom": 2.127, "share_of_its_oxygens_on_Si": 0.31, "share_of_its_oxygens_on_Hf": 0.81}}, "Si_O_Si_bridges": 40, "oxygens_on_one_Si": 15, "O_O_bonds": 0}, "structure_from_the_learned_potentials": {"cell_angstrom": [10.5, 10.5, 30.0], "elements": "O Si O O O O Si O O O Si O O O Si O O Si O Si O Si O O O Si O Si Si O Si Si O O O O Si O O O O O Si O O O O O Si Si Si Si O O O O O O O O Si O O Si Si Si O O Si O Si O O Hf O Hf Hf Hf Hf O Hf O Hf Hf O O Hf O Hf O Hf O Hf O O Hf O O O Hf O Hf O O O O O O O O O O Hf O O O O O O O O O O O Hf Hf Hf O Hf O O Hf O O O O Hf O Hf O Hf O O O O O O In O O In O In In O In In In O In O O O O In O O O O In O In In O", "tags": "010100001001101001000101011101000010001111011110110101011011111010010011112211221221121212112222111112212221122121222111122212211112121112222121111111111111111111111111111111", "positions_angstrom": [[2.121, 7.28, 5.073], [5.148, 9.362, 9.158], [10.264, 1.556, 7.808], [2.961, 5.669, 13.179], [2.691, 8.242, 7.562], [8.355, 8.876, 6.627], [4.831, 10.38, 5.957], [0.05, 10.174, 5.847], [3.16, 0.948, 12.348], [6.27, 8.581, 8.195], [0.687, 0.964, 6.584], [1.644, 8.43, 12.382], [1.65, 2.233, 9.451], [10.127, 7.461, 5.444], [0.8, 8.282, 10.994], [0.096, 8.623, 7.86], [5.405, 4.219, 6.223], [4.923, 6.347, 9.866], [1.073, 3.748, 7.413], [0.381, 2.865, 8.567], [3.674, 9.359, 5.378], [9.594, 6.297, 12.52], [3.021, 3.514, 5.55], [8.451, 2.283, 13.604], [0.8, 4.905, 5.089], [4.377, 1.979, 12.48], [4.925, 1.856, 14.04], [8.307, 9.232, 15.805], [0.868, 6.426, 5.657], [3.909, 3.466, 12.089], [1.425, 3.586, 5.837], [3.498, 0.993, 8.179], [4.831, 1.484, 5.482], [4.603, 10.494, 7.549], [6.213, 10.267, 9.971], [6.742, 6.724, 6.466], [9.913, 8.779, 6.398], [4.023, 2.496, 7.781], [3.646, 0.109, 9.569], [1.528, 4.285, 11.405], [8.178, 0.553, 11.646], [8.045, 6.575, 12.817], [6.857, 8.356, 6.709], [3.669, 5.583, 10.548], [10.008, 7.349, 11.372], [10.015, 3.691, 9.663], [6.166, 6.248, 10.934], [1.055, 6.288, 7.275], [3.016, 4.79, 11.816], [6.121, 8.922, 13.798], [1.317, 7.613, 8.165], [9.248, 1.259, 12.679], [0.813, 2.128, 5.434], [0.474, 9.788, 10.538], [2.126, 0.716, 7.327], [5.944, 9.788, 12.463], [10.382, 2.159, 11.802], [6.137, 9.443, 5.713], [5.763, 1.743, 11.625], [1.484, 7.446, 9.753], [6.517, 6.217, 12.52], [9.619, 4.73, 12.077], [9.685, 4.353, 19.369], [5.452, 5.758, 6.836], [6.583, 0.352, 11.427], [3.242, 7.932, 6.045], [4.287, 6.706, 6.229], [4.521, 7.964, 9.767], [4.372, 2.923, 6.238], [5.309, 5.519, 8.443], [0.035, 3.708, 11.224], [8.032, 3.141, 16.191], [4.307, 9.895, 21.288], [9.236, 8.628, 20.811], [2.499, 3.375, 22.906], [4.249, 4.789, 23.392], [2.276, 3.324, 17.182], [8.063, 5.706, 19.647], [4.249, 10.036, 23.405], [6.003, 5.901, 23.112], [5.911, 8.666, 20.696], [9.498, 3.372, 22.91], [0.749, 4.787, 23.392], [2.688, 8.751, 20.818], [1.693, 2.352, 18.881], [2.498, 0.649, 23.109], [5.492, 8.262, 17.092], [4.248, 8.663, 24.877], [0.648, 0.602, 19.419], [7.745, 3.414, 24.865], [6.47, 3.839, 17.349], [3.584, 1.867, 16.882], [9.5, 2.121, 24.494], [2.498, 8.623, 22.922], [4.245, 3.417, 24.863], [0.75, 10.035, 23.405], [9.868, 8.899, 15.545], [7.632, 9.763, 21.347], [0.694, 9.496, 21.131], [0.885, 8.858, 14.166], [6.23, 1.965, 17.969], [7.751, 4.787, 23.395], [0.748, 6.221, 24.923], [9.517, 1.911, 18.454], [4.249, 0.978, 24.922], [5.996, 3.377, 22.908], [5.996, 8.624, 22.922], [9.765, 6.976, 19.728], [6.033, 4.68, 19.203], [0.75, 0.977, 24.924], [0.752, 3.416, 24.863], [1.842, 7.737, 15.609], [2.499, 7.368, 24.501], [4.183, 2.13, 20.2], [7.754, 6.221, 24.926], [9.499, 0.644, 23.114], [6.001, 0.65, 23.112], [5.468, 7.47, 18.91], [2.799, 4.526, 15.642], [7.788, 4.528, 21.251], [4.191, 7.407, 21.067], [9.5, 5.899, 23.108], [9.497, 8.621, 22.921], [4.249, 6.222, 24.921], [2.423, 3.207, 20.695], [7.748, 10.035, 23.407], [5.999, 2.125, 24.493], [5.712, 7.375, 13.388], [9.575, 3.66, 17.389], [0.542, 2.672, 16.224], [6.122, 9.991, 19.017], [2.5, 2.126, 24.491], [0.695, 1.882, 21.068], [2.498, 5.901, 23.107], [2.795, 4.596, 18.884], [1.1, 4.721, 21.173], [7.766, 0.739, 18.654], [7.749, 0.976, 24.927], [9.5, 7.367, 24.501], [0.749, 8.662, 24.877], [6.001, 7.37, 24.503], [9.308, 10.018, 19.369], [7.744, 8.661, 24.879], [7.504, 7.352, 20.67], [6.079, 4.849, 13.272], [0.798, 10.388, 17.495], [5.498, 4.01, 15.698], [1.276, 5.78, 15.221], [7.455, 8.28, 16.771], [10.483, 6.624, 13.855], [6.77, 3.069, 14.313], [1.904, 10.367, 14.947], [9.375, 2.914, 20.872], [0.918, 5.761, 19.313], [3.968, 9.667, 17.202], [4.443, 5.505, 14.658], [1.813, 0.75, 10.847], [3.839, 0.486, 15.31], [2.532, 10.226, 19.412], [4.29, 5.882, 19.676], [0.593, 5.081, 17.183], [5.174, 9.374, 15.021], [8.363, 0.223, 16.521], [10.127, 0.236, 13.609], [5.92, 3.152, 20.797], [4.76, 6.724, 16.259], [7.638, 9.148, 14.311], [2.183, 7.496, 19.127], [4.149, 4.474, 21.277], [2.065, 8.792, 17.427], [7.596, 1.935, 20.322], [10.423, 0.731, 15.808], [4.328, 0.775, 18.659], [8.038, 5.14, 17.676]]}, "structure_after_r2SCAN": {"cell_angstrom": [10.5, 10.5, 30.0], "elements": "O Si O O O O Si O O O Si O O O Si O O Si O Si O Si O O O Si O Si Si O Si Si O O O O Si O O O O O Si O O O O O Si Si Si Si O O O O O O O O Si O O Si Si Si O O Si O Si O O Hf O Hf Hf Hf Hf O Hf O Hf Hf O O Hf O Hf O Hf O Hf O O Hf O O O Hf O Hf O O O O O O O O O O Hf O O O O O O O O O O O Hf Hf Hf O Hf O O Hf O O O O Hf O Hf O Hf O O O O O O In O O In O In In O In In In O In O O O O In O O O O In O In In O", "tags": "010100001001101001000101011101000010001111011110110101011011111010010011112211221221121212112222111112212221122121222111122212211112121112222121111111111111111111111111111111", "positions_angstrom": [[2.121, 7.28, 5.073], [5.12, 9.367, 9.111], [10.264, 1.556, 7.808], [2.84, 5.908, 12.935], [2.691, 8.242, 7.562], [8.355, 8.876, 6.627], [4.831, 10.38, 5.957], [0.05, 10.174, 5.847], [2.959, 1.04, 12.349], [6.27, 8.581, 8.195], [0.687, 0.964, 6.584], [1.366, 8.685, 12.285], [1.618, 2.275, 9.484], [10.127, 7.461, 5.444], [0.596, 8.412, 10.877], [0.096, 8.623, 7.86], [5.405, 4.219, 6.223], [4.82, 6.362, 9.807], [1.073, 3.748, 7.413], [0.381, 2.865, 8.567], [3.674, 9.359, 5.378], [9.356, 6.469, 12.361], [3.021, 3.514, 5.55], [8.184, 2.476, 13.551], [0.8, 4.905, 5.089], [4.168, 2.092, 12.4], [4.742, 1.938, 13.94], [7.972, 9.353, 15.72], [0.868, 6.426, 5.657], [3.686, 3.58, 12.065], [1.425, 3.586, 5.837], [3.498, 0.993, 8.179], [4.831, 1.484, 5.482], [4.603, 10.494, 7.549], [6.145, 10.333, 9.893], [6.742, 6.724, 6.466], [9.913, 8.779, 6.398], [4.023, 2.496, 7.781], [3.589, 0.124, 9.563], [1.341, 4.421, 11.319], [7.948, 0.76, 11.566], [7.83, 6.731, 12.756], [6.857, 8.356, 6.709], [3.52, 5.579, 10.353], [9.761, 7.529, 11.211], [9.932, 3.723, 9.559], [6.004, 6.281, 10.918], [1.055, 6.288, 7.275], [2.843, 4.91, 11.682], [5.83, 9.086, 13.702], [1.317, 7.613, 8.165], [8.989, 1.476, 12.607], [0.813, 2.128, 5.434], [0.312, 9.889, 10.304], [2.126, 0.716, 7.327], [5.687, 9.974, 12.377], [10.151, 2.34, 11.78], [6.137, 9.443, 5.713], [5.496, 1.866, 11.46], [1.402, 7.496, 9.766], [6.299, 6.355, 12.507], [9.405, 4.918, 11.886], [9.121, 4.564, 19.238], [5.452, 5.758, 6.836], [6.37, 0.501, 11.338], [3.242, 7.932, 6.045], [4.287, 6.706, 6.229], [4.451, 7.988, 9.693], [4.372, 2.923, 6.238], [5.309, 5.519, 8.443], [-0.145, 3.845, 11.14], [7.553, 3.249, 16.099], [3.785, 10.067, 21.101], [8.711, 8.797, 20.656], [1.947, 3.552, 22.735], [3.698, 4.966, 23.221], [1.812, 3.486, 17.028], [7.48, 5.908, 19.483], [3.697, 10.213, 23.234], [5.452, 6.078, 22.941], [5.407, 8.81, 20.552], [8.946, 3.548, 22.739], [0.197, 4.963, 23.221], [2.154, 8.94, 20.652], [1.137, 2.578, 18.715], [1.947, 0.826, 22.938], [5.115, 8.428, 16.995], [3.696, 8.839, 24.706], [0.116, 0.796, 19.268], [7.194, 3.59, 24.694], [5.945, 3.941, 17.221], [3.1, 2.033, 16.732], [8.948, 2.297, 24.323], [1.947, 8.8, 22.751], [3.694, 3.594, 24.692], [0.198, 10.211, 23.234], [9.533, 9.012, 15.466], [7.104, 9.952, 21.158], [0.164, 9.684, 20.976], [0.55, 9.056, 14.067], [5.719, 2.043, 17.785], [7.199, 4.964, 23.224], [0.197, 6.398, 24.752], [8.991, 2.097, 18.338], [3.698, 1.155, 24.751], [5.445, 3.553, 22.737], [5.445, 8.801, 22.751], [9.193, 7.169, 19.53], [5.473, 4.78, 19.035], [0.198, 1.154, 24.753], [0.2, 3.592, 24.692], [1.51, 7.935, 15.504], [1.948, 7.545, 24.33], [3.634, 2.319, 20.026], [7.203, 6.397, 24.755], [8.947, 0.82, 22.943], [5.45, 0.826, 22.941], [5.141, 7.528, 18.783], [2.303, 4.739, 15.494], [7.218, 4.706, 21.077], [3.654, 7.588, 20.843], [8.949, 6.076, 22.937], [8.946, 8.797, 22.75], [3.698, 6.399, 24.75], [1.882, 3.411, 20.532], [7.196, 10.211, 23.236], [5.448, 2.302, 24.322], [5.461, 7.546, 13.274], [9.069, 3.854, 17.282], [0.052, 2.92, 16.084], [5.638, 10.085, 18.837], [1.948, 2.302, 24.32], [0.165, 2.071, 20.91], [1.946, 6.078, 22.936], [2.266, 4.796, 18.697], [0.569, 4.926, 20.995], [7.273, 0.875, 18.514], [7.198, 1.152, 24.756], [8.949, 7.544, 24.33], [0.198, 8.839, 24.706], [5.449, 7.547, 24.332], [8.816, 10.168, 19.192], [7.193, 8.838, 24.708], [7.004, 7.509, 20.627], [5.859, 5.02, 13.29], [0.326, 10.651, 17.336], [4.986, 4.115, 15.582], [0.774, 6.028, 15.261], [7.084, 8.42, 16.676], [10.259, 6.823, 13.67], [6.453, 3.226, 14.248], [1.563, 10.548, 14.859], [8.83, 3.095, 20.706], [0.376, 5.988, 19.16], [3.556, 9.817, 17.073], [4.037, 5.669, 14.573], [1.732, 0.711, 10.789], [3.51, 0.643, 15.178], [2.007, 10.42, 19.241], [3.774, 6.044, 19.479], [0.036, 5.323, 17.085], [4.868, 9.539, 14.917], [7.965, 0.364, 16.386], [9.809, 0.395, 13.526], [5.377, 3.314, 20.647], [4.407, 6.88, 16.161], [7.345, 9.283, 14.21], [1.642, 7.715, 18.958], [3.596, 4.665, 21.107], [1.601, 9.057, 17.278], [7.055, 2.094, 20.153], [9.974, 0.972, 15.655], [3.844, 0.92, 18.534], [7.483, 5.288, 17.518]]}, "run_times": ["melt and quench of 2 cells with the learned potential PET-MAD, 64 runs (174 atoms): 3,226 to 5,689 s each on 4 vCPUs (AMD EPYC, Intel Xeon).", "r²SCAN relaxation, 127 runs (174 atoms): 132 to 1,174 s each on 16 vCPUs (AMD EPYC, Intel Xeon).", "HSE06 single point, 4 runs (174 atoms): 539 to 1,012 s each on 16 vCPUs (AMD EPYC, Intel Xeon)."]}